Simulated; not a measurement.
{"formula": "Fe6AlSi", "space_group": "P4/mmm", "property": "magnetocrystalline anisotropy and orbital moments", "method": {"name": "r²SCAN with spin–orbit coupling, in the projected form, by second variation, summed by tetrahedra, without the spins' canting", "program": "dft", "known_error": "On 20 ferromagnetic metals in our tests, given their measured structures and orders, it had the measured easy direction for 16 and the anisotropy constant within a factor of two for 10, but another order can reverse its sign. r²SCAN has no unique form for spins that can tilt. On 60 random magnets with small cells, in the DFT code but with smearing, older PAW data and coarser k-meshes, the spin–orbit part in its multicollinear form, which we trust less, differed from the projected form's by a median of 21%, and had the other sign for 6."}, "notes": ["The anisotropy field is 2K/M, the magnetic hardness is √(K/μ₀M²), and the bound on the energy product is for a coercivity as large as that field.", "The anisotropy is for 0 K, and includes the dipolar energy. We haven't tested the orbital moments against measurements.", "An element's sites are numbered as they come in the structure.", "The remaining notes are on the crystal's structure and ground state.", "r²SCAN puts the magnetic metals Cr, Fe and Co too low in energy beside many of their compounds, so one that has been made can seem unstable, most of all where that element is among its competing phases.", "r²SCAN can give a metal moments that are too large, or that the real one lacks, and can choose the wrong order."], "caution": "The crystal's structure or ground state is in some doubt; see the notes after the results.", "structure": {"cell": {"a": 4.186, "c": 5.356}, "sites": [["Fe", "1a", 0, 0, 0], ["Fe", "1d", 0.5, 0.5, 0.5], ["Fe", "4i", 0, 0.5, 0.2398], ["Al", "1b", 0, 0, 0.5], ["Si", "1c", 0.5, 0.5, 0]], "relaxed_in": "r²SCAN", "starting_structure": "a calculated one from the Open Quantum Materials Database"}, "values": {"anisotropy_constant_MJ_per_m3": 0.14, "anisotropy_energy_meV_per_magnetic_atom": 0.014, "easy_axis": "c", "direction_is_clear_of_the_k_point_error": true, "anisotropy_field_T": 0.2, "magnetic_hardness_parameter": 0.24, "bound_on_the_energy_product_kJ_per_m3": 251, "spin_magnetisation_T": 1.79, "orbital_moments_μB": {"spins along c": {"Fe1": 0.043, "Fe2": 0.044, "Fe3": 0.058, "Al": -0.002, "Si": -0.003}, "spins along a": {"Fe1": 0.044, "Fe2": 0.045, "Fe3": 0.066, "Al": -0.001, "Si": -0.003}}}, "measured": ["Measured on Fe3Al0.5Si0.5 (alloy, Fm-3m): saturation moment per atom 1.18 μB (spontaneous magnetisation at 300 K, vibrating sample magnetometer).", "Measured on Fe3Al0.5Si0.5 (alloy): saturation moment per atom 1.38 μB (10 K, spontaneous magnetisation, vibrating sample magnetometer)."], "ground_state": {"method": "r²SCAN", "program": "dft", "energy_above_hull_meV_per_atom": 22, "magnetic_order": "ferromagnetic"}, "notes_on_the_results": {"notes": ["Spin–orbit coupling is added to the collinear state by second variation. In r²SCAN the spin moments within atomic spheres are Fe1 2.65, Fe2 2.71, Fe3 2.46, Al −0.12, Si −0.09 μB.", "The easy axis is c. Spins at right angles to it, along a, cost 0.0138 meV per magnetic atom more, so K = 0.141 MJ/m³, to within about 0.064 from the k-points and how they are summed.", "In meV per magnetic atom, the energy along a less that along c is made of +0.0009 from spin–orbit coupling in second variation with smearing, +0.0124 from removing the smearing and +0.0005 from the dipolar fields between the atoms (without a sample's shape). Half the change in each element's spin–orbit energy is Fe −0.0009, Al +0.0000, Si +0.0015. That splits what two elements cause together equally between them, and would add up to the first part if second order were exact. Here the shares add up to +0.0006, which is far from it, so they are at best a rough guide to which element causes the anisotropy.", "Orbital moments are means over a site's atoms, projected on orthogonalised (Löwdin) atomic orbitals, in second variation, and positive where parallel to the atom's spin.", "The dipolar part is summed over the spin density of the run without spin–orbit coupling. It leaves out each atom's field on itself, taking an atom to be all the points that lie nearest to it.", "In its projected form, r²SCAN sees the spin density only along the direction that is being tested, so a tilt of the spins away from that direction has no exchange field. Symmetry lets the spins cant when they lie along some of these directions. The projected form leaves out the energy of that canting, which can exceed the whole anisotropy, and reverse its sign.", "The finest k-mesh has 15,309 points. The directions' energies are summed on it by tetrahedra, which have no smearing but converge more slowly with the k-mesh. The density, the spin and orbital moments and the elements' shares have a Gaussian smearing of 0.1 eV. The PAW data and the cutoff, of 561 eV, are the defaults of the DFT code.", "The remaining notes are on the crystal's structure and ground state.", "Another structure of this formula, one built by analogy with a form of Ni₆AlSi, in space group P4/mmm too but with its atoms arranged differently, lies 13 meV per atom below the crystal."]}, "run_times": {"this_property": ["r²SCAN single point (8 atoms, 567 k-points, spin-polarised): 15 s on 4 vCPUs (Intel Xeon).", "NumPy and SciPy, dipolar sum over the spin density: 3 s on 4 vCPUs (Intel Xeon).", "r²SCAN single point with force-theorem magnetic anisotropy, continued from the converged state, 2 runs (8 atoms, 567 k-points, spin-polarised): 2.6 min (4,536-point k-mesh for the non-self-consistent bands) and 5.3 min (15,309-point k-mesh for the non-self-consistent bands) on 4 vCPUs (Intel Xeon).", "Together these used 33 vCPU-minutes."]}}